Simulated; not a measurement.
{"property": "XPS core-level shifts at a defect", "host": "α-quartz SiO₂", "formula": "SiO2", "space_group": "P3_221", "defect": "an interstitial B", "symbol": "B_i(+3)", "charge": 3, "series": ["Core-level shifts of B in α-quartz SiO₂", "Core-level shifts of the host's atoms around an interstitial guest in α-quartz SiO₂"], "method": "Every value is calculated by DFT, and not measured, in the plane-wave PAW program VASP 6.6.1. The cell has 144 sites, on a lattice from r²SCAN in our DFT code, with one mean-value k-point, a cutoff of 410 eV and the PAW files B_GW, O and Si_GW. The start is the lowest state of this charge in an earlier search of many sites, shapes and spins, in r²SCAN and HSE06. Its relaxation is in the meta-GGA r²SCAN, as a closed shell. That state's bonds, charges and core levels are used to choose at most three atoms, within 5.5 Å of the defect. On that structure, r²SCAN, the screened hybrid HSE06 and the GGA PBEsol give each one's binding energy as the difference of two total energies (ΔSCF), without and with a whole core hole. Its electron leaves the cell, the valence electrons relax, and the atoms and the other core electrons are held. The hole has no spin, and there is no spin–orbit coupling. Such an energy holds a constant of the PAW file, so only its shift is given, from a reference in the same supercell. Our own code aligns each cell with the perfect one by its far atoms' core levels, and takes out the potential of a charged defect's images, as Kumagai and Oba's point charges (Phys. Rev. B 89, 195205) in the crystal's calculated static permittivity. Bader charges are from critic2, with the smooth valence density summed in the whole density's basins, so they can differ from all-electron ones. The warm-ups start from neutral atoms' density, which in a charged cell draws a harmless warning from VASP's mixer (BRMIX).", "definitions": "A positive shift is to a higher binding energy. It's that between two peaks of one sample, with one Fermi level, in the limit of few defects. A defect that moves the Fermi level also moves all the peaks together, which isn't counted. A charged defect's own potential is counted, with no screening by free carriers or by a nearby defect of the other sign. The initial-state part is from the Kohn–Sham core level in the ground state, and the screening part is the rest, which is negative where the electrons screen the hole better than at the reference. The final state is the one that an SCF with a closed shell reached, and there are no satellites, widths or intensities. Few atoms lie beside a dilute defect, so a shift doesn't show that its peak could be seen. A small v is a vacancy.", "lab_check": "This method missed its lab check, whose mark was a mean miss of 25%. On 36 shifts of a host's atom with one or two known bonds changed, r²SCAN's mean miss was 0.63 eV, or 56% of the measured shifts' mean size (59% in HSE06 and 52% in PBEsol). Of the 34 that were measured at 0.3 eV or more, it gave 33 the right sign and 1 almost no shift, but it gave the smaller shift of Si–H in silicon the wrong sign. All are lines of O, C, Si, Ge or As, so no metal's line was checked, and none was measured at a lone defect in a bulk crystal. They are of the same bond at a surface, at an interface or in a film, where its strain, screening and charge differ. Our shift was too large in 13 of the 14 where our defect was charged (mostly O–H), and too small in 15 of the 22 where it was neutral. On 6 shifts between two forms of a guest, mostly in heavily doped or implanted samples, r²SCAN's mean miss was 2.55 eV (89%), with every sign right. Most of that miss is from two shifts in SiO₂ between forms of opposite charge, which it made about 2.5 times too large.", "known_error": "In our tests in r²SCAN, a cell about twice as large moved 35 shifts at 16 charged defects by a mean 0.02 eV (1.5% of their mean size) and at most 0.08, and 12 shifts at 6 neutral ones by a mean 0.04 eV (6%) and at most 0.15, at a deep defect in silicon. A cutoff of 600 eV with harder PAW files for the light elements moved 20 shifts by a mean 0.01 eV (0.7%). Like atoms' core levels in the perfect cells differ by up to 0.04 eV, and mostly by under 0.01, so a shift of under 0.1 eV means little. Searching 47 defects again, with three times the random moves, found a state that was over 0.1 eV lower at 5 of their 154 stable charges (3%), all in oxides.", "notes": ["In our test on one pair of gas molecules, the frozen core of this PAW file for B made the B 1s shift 7% larger than all-electron ΔSCF's in PySCF.", "In our tests on a few gas molecules, the frozen core of this PAW file for Si made Si 2p shifts about 10% larger than all-electron ΔSCF's in PySCF with bonds to F or Cl, and about 20% with bonds to O."], "lines": [{"line": "B 1s", "atom": "B1", "which": "the defect's own B", "neighbours_in_r²SCAN": "4 O at 1.50 to 1.51 Å", "Bader_charge_in_r²SCAN_e": 2.38, "against": "the line of B_Si(-1) in the same crystal", "shift_eV": {"r²SCAN": 7.09, "HSE06": 7.21, "PBEsol": 6.91}, "agreement_between_methods": "The three methods agree on the sign. They span 0.30 eV, or 4% of their mean size.", "parts_in_r²SCAN_eV": {"initial_state": 7.48, "screening": -0.39}, "alignment_and_images_included_in_r²SCAN_eV": 3.04, "reference_sites_in_r²SCAN": [{"neighbours": "4 O at 1.47 to 1.48 Å", "Bader_charge_e": 2.43}]}, {"line": "O 1s", "atom": "O4", "which": "the O whose bonds the defect changes most, or one of several such, which is on or near a site of its own, 1.5 Å from the nearest part of the defect", "neighbours_in_r²SCAN": "1 B at 1.51 Å and 2 Si at 1.74 to 1.77 Å", "Bader_charge_in_r²SCAN_e": -1.62, "against": "the line of O in the perfect crystal", "shift_eV": {"r²SCAN": 5.24, "HSE06": 5.32, "PBEsol": 5.16}, "agreement_between_methods": "The three methods agree on the sign. They span 0.16 eV, or 3% of their mean size.", "parts_in_r²SCAN_eV": {"initial_state": 5.46, "screening": -0.22}, "alignment_and_images_included_in_r²SCAN_eV": 2.22, "reference_sites_in_r²SCAN": [{"neighbours": "2 Si at 1.61 to 1.62 Å", "Bader_charge_e": -1.62}]}, {"line": "Si 2p", "atom": "Si6", "which": "of the Si at and around the defect, the one with the largest initial-state shift, which is on or near a site of its own, 2.4 Å from the nearest part of the defect", "neighbours_in_r²SCAN": "4 O at 1.56 to 1.74 Å", "Bader_charge_in_r²SCAN_e": 3.2, "against": "the line of Si in the perfect crystal", "shift_eV": {"r²SCAN": 4.09, "HSE06": 4.14, "PBEsol": 3.98}, "agreement_between_methods": "The three methods agree on the sign. They span 0.16 eV, or 4% of their mean size.", "parts_in_r²SCAN_eV": {"initial_state": 4.21, "screening": -0.12}, "alignment_and_images_included_in_r²SCAN_eV": 2.18, "reference_sites_in_r²SCAN": [{"neighbours": "4 O at 1.61 to 1.62 Å", "Bader_charge_e": 3.23}]}], "structure_in_r²SCAN": {"shape": "One B lies between the sites, with 4 O at 1.50 to 1.51 Å.", "largest_force_eV_per_Å": 0.03, "triplet_above_the_closed_shell_at_this_structure_and_k_point_eV": 6.23, "nearest_and_most_shifted_atoms": {"columns": "atom, x, y and z (Å from the defect's middle), Bader charge (e), and initial-state shift (eV; B 1s, O 1s and Si 2p) from its own site in the perfect crystal, or for one of the defect's own atoms from its reference", "rows": ["B1 0.000 0.000 0.000 +2.38 +7.48", "O2 -1.030 0.629 -0.893 -1.63 +5.45", "O3 1.034 0.888 0.643 -1.63 +5.46", "O4 -1.038 -0.620 0.901 -1.62 +5.46", "O5 1.026 -0.898 -0.650 -1.63 +5.44", "Si6 2.373 -0.006 -0.012 +3.20 +4.21", "Si7 -2.384 -0.005 -0.012 +3.20 +4.20", "Si8 -0.938 -2.088 1.883 +3.22 +3.11", "Si9 -0.951 2.090 -1.886 +3.22 +3.17", "Si10 1.208 2.201 1.860 +3.22 +3.20", "Si11 1.162 -2.211 -1.880 +3.22 +3.26", "O12 0.495 -1.863 2.516 -1.61 +2.72", "O13 0.478 1.857 -2.530 -1.61 +2.70", "O14 3.143 0.710 -1.169 -1.59 +3.21", "O15 3.154 -0.725 1.133 -1.60 +3.22", "O16 -1.054 -3.181 0.735 -1.60 +2.60", "O17 -3.179 -1.123 -0.743 -1.60 +3.26"]}, "references": {"B_Si(-1)": "One B lies on a 4-fold site of Si, with 4 O at 1.47 to 1.48 Å."}, "primitive_cell_Å": ["4.9192 0.0000 0.0000", "-2.4596 4.2602 0.0000", "0.0000 0.0000 5.4160"], "supercell_matrix": [[-2, 1, 0], [-2, -3, 0], [2, 1, 2]], "nearest_image_Å": 13}, "run_times": ["r²SCAN relaxation in VASP, with core levels and a triplet's single point (145 atoms): 1,938 s on 16 vCPUs (AMD EPYC).", "r²SCAN relaxation of the perfect cell in VASP, with core levels and Bader charges (144 atoms): 271 s on 16 vCPUs (Intel Xeon).", "r²SCAN relaxation in VASP, with core levels, a triplet's single point and Bader charges (144 atoms): 1,064 s on 16 vCPUs (AMD EPYC).", "r²SCAN single point in VASP, and its Bader charges in critic2, 3 runs (144 to 145 atoms): 149 to 202 s each on 16 vCPUs (AMD EPYC, Intel Xeon).", "r²SCAN single points without a core hole and with each, in VASP, from a semilocal warm-up, 4 runs (144 to 145 atoms): 248 to 579 s each on 16 vCPUs (AMD EPYC, Intel Xeon).", "HSE06 single point without a core hole, in VASP, from a semilocal warm-up, 3 runs (144 to 145 atoms): 608 to 963 s each on 16 vCPUs (AMD EPYC).", "HSE06 single point with a core hole, in VASP, from a semilocal warm-up, 6 runs (144 to 145 atoms): 590 to 1,044 s each on 16 vCPUs (AMD EPYC).", "PBEsol single points without a core hole and with each, in VASP, from a semilocal warm-up, 4 runs (144 to 145 atoms): 152 to 570 s each on 16 vCPUs (AMD EPYC).", "PBEsol single point without a core hole, in VASP, from a semilocal warm-up (144 atoms): 74 s on 16 vCPUs (Intel Xeon)."]}